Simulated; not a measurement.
{"formula": "LaMgNi2", "space_group": "P6_3/mmc", "property": "electric field gradients and quadrupole couplings", "method": {"name": "r²SCAN", "program": "our DFT code", "known_error": "In our tests on 74 crystals, 83 quadrupole couplings of various elements lay typically 10% from the measured ones, and within 25% four times in five, though small ones can be far off."}, "notes": ["The gradients are for atoms at rest. Vzz is the tensor's principal value of largest size. A coupling is the size of eQVzz/h, for the isotope's tabulated quadrupole moment Q (Stone, IAEA, INDC(NDS)-0833, 2021).", "The gradient at Ni is less sure than the known error says. In our repeats of gradients over 0.3 × 10²¹ V/m² that passed our other checks, our DFT code's and VASP's sizes differed by over a quarter at 17 of 48 sites of Ni and 12 of 44 of Ir, against 4% of all others."], "caution": "Some of these results are doubtful; see the notes after them.", "structure": {"cell": {"a": 4.403, "c": 9.311}, "sites": [["La", "2c", "1/3", "2/3", 0.25], ["Mg", "2a", 0, 0, 0], ["Ni", "4f", "1/3", "2/3", 0.544]], "relaxed_in": "r²SCAN", "starting_structure": "a calculated one from the Alexandria database"}, "values": {"sites": {"La": {"Vzz_1e21_V_per_m2": -2.94, "asymmetry": 0.0, "Vzz_axis": "along c (towards a neighbouring Ni)", "isotope": "139La", "quadrupole_coupling_size_MHz": 14.7, "highest_NQR_line_MHz": 3.14}, "Mg": {"Vzz_1e21_V_per_m2": 3.06, "asymmetry": 0.0, "isotope": "25Mg", "quadrupole_coupling_size_MHz": 14.7, "highest_NQR_line_MHz": 4.42}, "Ni": {"Vzz_1e21_V_per_m2": 4.23, "asymmetry": 0.0, "isotope": "61Ni", "quadrupole_coupling_size_MHz": 16.6, "highest_NQR_line_MHz": 8.28}}}, "ground_state": {"method": "r²SCAN", "program": "our DFT code", "energy_above_hull_meV_per_atom": 67, "magnetic_order": "none"}, "notes_on_the_results": {"notes": ["At Mg and Ni, a coarser mesh of k-points may change the gradient by up to a quarter, or by 0.04 × 10²¹ V/m² where it is small.", "The remaining notes are on the crystal's structure and ground state.", "Another structure of this formula, one from Alexandria in space group Pnma, lies 31 meV per atom below the crystal."]}, "run_times": {"this_property": ["Our DFT code, r²SCAN single point with electric field gradients (8 atoms, 3,249 k-points): 8 s on 16 vCPUs (AMD EPYC).", "Our DFT code, r²SCAN single point with electric field gradients (8 atoms, 1,575 k-points): 44 s on 4 vCPUs (Intel Xeon).", "Together these used 5.1 vCPU-minutes."]}}